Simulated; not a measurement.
{"formula": "Cr3C2", "space_group": "R-3c", "property": "magnetic ground state among collinear orders", "method": {"name": "r²SCAN", "program": "dft", "known_error": "On metals of V to Ni other than oxides and halides in our tests, it told rightly whether a magnet has a net moment or is an antiferromagnet in 82 of 96, made strong magnets' net moments 14% too large on average, and gave moments to 13 of 22 that have no magnetic order. Its competing phases and elements may have used any of our builds. Put on one zero, their energies agreed within 0.13 meV per atom in nine of ten, but about one magnetic run in fifty ended in another state."}, "notes": ["The moments are spins alone, and a site's is that within a sphere whose radius is about 0.4 of its atom's shortest bond.", "r²SCAN puts the magnetic metals Cr, Fe and Co too low in energy beside many of their compounds, so one that has been made can seem unstable, most of all where that element is among its competing phases.", "Plain r²SCAN's moments in the antiferromagnetic metals that we tested were about right where the measured ones are large, but 1 to 2 μB too high where those are about 2 μB or less. Plain r²SCAN also gives moments, small or large, to many metals that have no magnetic order."], "caution": "Some of these results are doubtful; see the notes after them.", "structure": {"cell": {"a": 4.958, "c": 13.79}, "sites": [["Cr", "18e", 0.3155, 0, 0.25], ["C", "12c", 0, 0, 0.156]], "relaxed_in": "r²SCAN", "starting_structure": "a calculated one from the Alexandria database"}, "values": {"magnetic_order": "antiferromagnetic", "kind_of_order_is_decided_in_this_method": true, "net_moment_μB_per_formula_unit": 0.0, "site_moments_μB": {"Cr": [1.76, -1.76, 0.3, -0.3], "C": [0.04, -0.04]}, "list_of_orders": [{"order": "the ground state's order (spins opposed in 2/3 of the Cr–Cr pairs at 2.68 Å, 1/3 at 2.76 Å and 1/3 at 2.83 Å)", "energy_meV_per_magnetic_atom": -109}, {"order": "spins opposed in 2/3 of the Cr–Cr pairs at 2.68 Å, 2/3 at 2.76 Å and 2/3 at 2.83 Å", "energy_meV_per_magnetic_atom": -73}, {"order": "spins opposed in 2/3 of the Cr–Cr pairs at 2.68 Å, 2/3 at 2.76 Å and 1/3 at 2.83 Å", "energy_meV_per_magnetic_atom": -59}, {"order": "spins opposed in 2/3 of the Cr–Cr pairs at 2.68 Å, half at 2.76 Å and 1/6 at 2.83 Å", "energy_meV_per_magnetic_atom": -47}, {"order": "parallel spins", "energy_meV_per_magnetic_atom": 0}]}, "ground_state": {"method": "r²SCAN", "program": "dft", "energy_above_hull_meV_per_atom": 51}, "notes_on_the_results": {"notes": ["By their coarse meshes of k-points, the list's energies can be several meV off.", "The crystal lies 51 meV per atom above another structure of this formula, a measured one (COD 9009906) in space group Pnma.", "Spins are parallel out to 2.71 Å, and opposed in half of the Cr–Cr pairs at 2.78 Å and in none at 2.86 Å. That leaves out the Cr atoms with smaller moments. The spins form alternating (102) layers, 1.2 Å apart.", "This is the lowest state found from 20 collinear starts. The list's distances and energies, per magnetic atom, are from rougher runs with fewer k-points, on the structure relaxed from parallel spins. With the two compared states relaxed and with the full k-points, this state lies 142 meV per magnetic atom below parallel spins. The list leaves out further states, from −46 up. The atoms that count as magnetic here are 2/3 of the Cr.", "In its magnetic order, a distortion strains the crystal by up to 1.7% and shifts atoms by up to 0.02 Å, which is averaged out in the structure that is given."]}}